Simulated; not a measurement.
{"formula": "MgZnSe2", "space_group": "P-4m2", "property": "a dopant's or impurity's charge states, levels and formation energy", "of": {"defect": "interstitial K"}, "series": ["Guests between the atoms in MgZnSe2 (P-4m2)", "K between the atoms in different crystals"], "results": {"r²SCAN+rVV10": {"method": {"name": "r²SCAN+rVV10 supercell at one k-point, searched from several starting structures in PBEsol, corrected for its size, and set against HSE06's band edges, with the energies of the states that are stable or nearly so from a larger supercell of 96 atoms", "program": "VASP 6.6.1 for the supercells and the alignment of the band edges, and our DFT code for the host's permittivities, gap in HSE06 and competing phases, with our own scripts for the search, the relaxations and the size correction", "known_error": "As it's run here, against 10 measured levels of interstitials (all in Si or Ge), this method was 0.08 eV off on average, or 7% of the gap (18% at worst), where guessing mid-gap is 27% off. Any that it didn't find in the gap (2) count as at its edge. That passed our mark. The tests of the method as it's run here weren't blind: the calculation, and our rules for which values count, were refined after results on those cases had been seen, though nothing was fitted to them. Formation energies were checked only for 8 interstitial 3d metals in Si, and were 0.43 eV (16%) from measured ones on average, and mostly too low.", "formation_energies": "They are VASP's, all lowered by 0.01 eV, which is our DFT code's difference from it on single points at a charge of +1, each with its own elements. That is because VASP's PAW files here are lighter."}, "values": {"host_band_gap_in_HSE06_eV": 2.94, "stable_charges": [1, 0], "further_charges_may_be_stable": true, "transition_levels": [{"charges": "+1/0", "above_valence_band_eV": 2.57, "below_conduction_band_eV": 0.37}], "formation_energy_with_fermi_level_at_valence_band_top_eV": {"+1": 0.71, "0": 3.28}, "formation_energy_with_fermi_level_in_mid_gap_eV": 2.18, "growth_for_these_energies": {"favours_the_defect": "most", "chemical_potentials_from_elements_at_0_K_eV": {"K": -1.44}, "in_equilibrium_with": ["the phases into which the crystal would decompose, in its place", "elemental Zn", "solid ZnSe from the Materials Project", "solid K₂MgZn₂Se₄ from Alexandria", "solid MgSe from the Materials Project"]}, "unpaired_electrons": {"+1": 0, "0": 1}, "capture_of_a_carrier": {"charge_before": 0, "captures": "hole", "zero_phonon_line_eV": 2.57, "relaxation_energy_eV": 0.65, "mean_phonon_energy_meV": null, "huang_rhys_factor": null, "classical_barrier_to_nonradiative_capture_eV": null, "emission_peak_if_radiative_eV": 1.92, "emission_width_at_300_K_eV": 0.44}}, "bader_charges": {"method": "Bader's partition of r²SCAN+rVV10's density in our DFT code, on VASP's structures and spins, in units of e. They are usually much smaller than formal charges.", "by_the_cell's_charge": {"+1": {"guest": 0.66, "nearest_neighbours": [{"element": "Mg", "count": 2, "mean_charge": 1.64, "in_the_perfect_crystal": 1.64}, {"element": "Zn", "count": 2, "mean_charge": 0.82, "in_the_perfect_crystal": 0.85}, {"element": "Se", "count": 6, "mean_charge": -1.24, "in_the_perfect_crystal": -1.25}]}, "0": {"guest": 0.77, "nearest_neighbours": [{"element": "Zn", "count": 2, "mean_charge": 0.6, "in_the_perfect_crystal": 0.85}, {"element": "Se", "count": 4, "mean_charge": -1.31, "in_the_perfect_crystal": -1.25}]}, "−1": {"guest": 0.74, "nearest_neighbours": [{"element": "Mg", "count": 2, "mean_charge": 1.64, "in_the_perfect_crystal": 1.64}, {"element": "Zn", "count": 2, "mean_charge": 0.33, "in_the_perfect_crystal": 0.85}, {"element": "Se", "count": 4, "mean_charge": -1.33, "in_the_perfect_crystal": -1.25}]}}}, "second_code": {"method": "Our DFT code repeated the stable states in r²SCAN+rVV10 as single points on VASP's structures and spins, with its own PAW files and its own energies of the elements. It then searched each for a lower electronic state, with the spin free and the atoms held. The structures, the band edges, any change in a larger supercell and any hydrogen-like estimate are taken from the first calculation, so those aren't checked.", "levels_above_valence_band": {"(+1/0)": {"VASP_eV": 2.57, "dft_eV": 2.57, "difference_as_percent_of_the_gap": 0.1}}, "formation_energy_from_the_elements_in_mid_gap": {"VASP_eV": 0.76, "dft_eV": 0.74, "difference_as_percent": -2.0}, "search_by_charge": {"+1": "It found no state more than 0.05 eV lower.", "0": "It found no state more than 0.05 eV lower.", "−1": "It found no state more than 0.05 eV lower."}}, "g0w0": {"method": "Our DFT code ran G₀W₀ from r²SCAN, without spin–orbit coupling, on the host's own cell, with a k-mesh of 4×4×3, and on the defect's closed shells, with the supercell's 48 sites and one k-point. A closed shell's quasiparticle gives the level with the atoms held, and our own code corrects that for the cell's size, taking its charge as a point. VASP's energy of the relaxation that follows is added where an electron leaves, and subtracted where one arrives. A level that takes several electrons at once is the mean of its steps. These levels weren't converged in the cell's size or checked against measurements, and a d or f level can depend strongly on the functional from which G₀W₀ starts.", "host's_gap_eV": 3.52, "levels": {"(+1/0)": {"r²SCAN+rVV10's_level_as_percent_of_HSE06's_gap": 87, "G₀W₀'s_level_above_its_valence_band_eV": 3.06, "as_percent_of_its_gap": 87, "steps": [{"from_charge": 1, "to_charge": 0, "G₀W₀'s_level_with_the_atoms_held_eV": 3.92, "r²SCAN+rVV10's_relaxation_energy_eV": 0.88, "change_in_a_larger_supercell_eV": 0.02}]}}}}, "HSE06": {"method": {"name": "HSE06 supercell at one k-point, with the atoms relaxed from where r²SCAN+rVV10 left them after a search in PBEsol, and corrected for its size, with r²SCAN+rVV10's changes of energy in a larger supercell of 96 atoms", "program": "Our DFT code, after the semilocal runs in VASP 6.6.1, with our own scripts for the search, the relaxations and the size correction", "known_error": "As it's run here, against 9 measured levels of interstitials (all in Si or Ge), this method was 0.13 eV off on average, or 12% of the gap (28% at worst), where guessing mid-gap is 26% off. Any that it didn't find in the gap (2) count as at its edge. That missed our pass mark, since it lacked over a fifth of the levels. It gave no value for 1 more. The tests of the method as it's run here weren't blind: the calculation, and our rules for which values count, were refined after results on those cases had been seen, though nothing was fitted to them."}, "values": {"host_band_gap_eV": 2.94, "stable_charges": [1, 0], "further_charges_may_be_stable": true, "transition_levels": [{"charges": "+1/0", "above_valence_band_eV": 2.67, "below_conduction_band_eV": 0.27}], "capture_of_a_carrier": {"charge_before": 0, "captures": "hole", "zero_phonon_line_eV": 2.67, "relaxation_energy_eV": 0.62, "mean_phonon_energy_meV": null, "huang_rhys_factor": null, "classical_barrier_to_nonradiative_capture_eV": null, "emission_peak_if_radiative_eV": 2.05, "emission_width_at_300_K_eV": 0.43}}}, "DD-RSH-CAM": {"method": {"name": "DD-RSH-CAM supercell at one k-point, with the atoms relaxed from where r²SCAN+rVV10 left them after a search in PBEsol, and corrected for its size, with r²SCAN+rVV10's changes of energy in a larger supercell of 96 atoms", "program": "Our DFT code, after the semilocal runs in VASP 6.6.1, with our own scripts for the search, the relaxations and the size correction", "known_error": "As it's run here, against 9 measured levels of interstitials (all in Si or Ge), this method was 0.23 eV off on average, or 20% of the gap (54% at worst), and mostly too high, where guessing mid-gap is 26% off. Any that it didn't find in the gap (2) count as at its edge. That missed our pass mark, since it lacked over a fifth of the levels. It gave no value for 1 more. The tests of the method as it's run here weren't blind: the calculation, and our rules for which values count, were refined after results on those cases had been seen, though nothing was fitted to them."}, "values": {"host_band_gap_eV": 3.75, "stable_charges": [1, 0], "further_charges_may_be_stable": true, "transition_levels": [{"charges": "+1/0", "above_valence_band_eV": 3.29, "below_conduction_band_eV": 0.46}], "capture_of_a_carrier": {"charge_before": 0, "captures": "hole", "zero_phonon_line_eV": 3.29, "relaxation_energy_eV": 0.68, "mean_phonon_energy_meV": null, "huang_rhys_factor": null, "classical_barrier_to_nonradiative_capture_eV": null, "emission_peak_if_radiative_eV": 2.6, "emission_width_at_300_K_eV": 0.45}}}}, "agreement": "The functionals r²SCAN+rVV10, HSE06 and DD-RSH-CAM agree that this defect can turn positive (a donor level), and that it is stable at a charge of +1 and 0. A level counts here however deep it is, and needn't dope the crystal. Further charges may be stable in each. The one level that can be compared is (+1/0): r²SCAN+rVV10, HSE06 and DD-RSH-CAM put it 87%, 91% and 88% of the way up their gaps, and differ by 4% of the gap. These results aren't independent: the hybrids start from r²SCAN+rVV10's structures and spins, or from each other's, and try no other charge, and r²SCAN+rVV10 takes HSE06's band edges.", "formation_energy_from_the_elements_in_mid_gap": {"about": "The guest comes from its element at 0 K, and any atom that it replaces returns to its own, so no compound limits their chemical potentials. The Fermi level is in the middle of HSE06's gap, and each method has its own lowest charge there. The elements have r²SCAN's structures and magnetic orders in each method, but for weak moments and moves worth under 0.05 eV, and any change that r²SCAN found in a larger supercell is added in each. Unless it's noted otherwise, the r²SCAN and rev-vdW-DF2 values are VASP's, shifted by our DFT code's difference from it on single points in r²SCAN. The HSE06 value comes from the same code and supercells as its levels, with no dispersion forces. The rev-vdW-DF2 value comes from single points in VASP on r²SCAN's structures and spins, at each charge within 0.5 eV of the lowest in r²SCAN. HSE06's and rev-vdW-DF2's formation energies haven't been checked against measurements.", "r²SCAN+rVV10": {"program": "VASP, shifted towards our DFT code", "charge": 1, "energy_eV": 0.74}, "HSE06": {"program": "our DFT code", "charge": 1, "energy_eV": 1.11, "by_charge_with_fermi_level_at_valence_band_top_eV": {"+1": -0.36, "0": 2.31}}, "rev-vdW-DF2": {"program": "VASP, shifted towards our DFT code", "charge": 1, "energy_eV": 0.82}, "agreement": {"on_the_sign": "they agree", "spread_eV": 0.37, "spread_as_percent_of_the_mean_size": 42}}, "explaining_quantities": {"about": "These are for the first supercell, and the charges that came out stable, except those whose energy is only an estimate. Each functional relaxes from the last one's structure, and stops once it's predicted to gain under 8 meV more (16 in r²SCAN, after its first step), so distances may be a few hundredths of an Å off its own minimum, or still the last one's. One k-point can split bonds that should be equal, by as much as 6% for a soft centre in a narrow gap, and so a splitting of that size doesn't show a real distortion. A guest's move off its site may be false too. Orbitals are Kohn–Sham ones at the supercell's one k-point, which misses the band edges, and count from that functional's own valence-band top with no correction for the cell's charge, so they aren't transition levels. The nearest atoms needn't all be bonded.", "host_band_edges_on_r²SCAN+rVV10's_structure_with_the_mean_potentials_aligned": {"r²SCAN+rVV10": {"valence_band_top_eV": 0.0, "conduction_band_bottom_eV": 2.42}, "HSE06": {"valence_band_top_eV": -0.35, "conduction_band_bottom_eV": 2.6}}, "host_static_permittivity_in_r²SCAN_principal_values": [7.8, 8.1, 8.1], "r²SCAN+rVV10": {"moments_and_shares": "within VASP's atomic spheres", "by_charge": {"+1": {"no_atom_moved_in_this_functional": true, "nearest_atoms_Å": {"Zn": [2.8, 2.82], "Mg": [2.81, 2.82], "Se": [2.92, 2.92, 2.93, 2.93, 2.95, 2.95]}, "largest_move_of_a_host_atom_Å": 0.34, "the_cell's_moment_μB": 0, "highest_filled_orbital": {"eV": -0.28, "percent_on_the_guest": 0}, "lowest_empty_orbital": {"eV": 3.14, "percent_on_the_guest": 2}}, "0": {"nearest_atoms_Å": {"Se": [2.87, 3.05, 3.06, 3.36], "Zn": [3.0, 3.29]}, "largest_move_of_a_host_atom_Å": 1.91, "the_cell's_moment_μB": 1, "moment_on_the_guest_μB": 0.0, "highest_filled_orbital": {"eV": 1.9, "percent_on_the_guest": 0}, "lowest_empty_orbital": {"eV": 2.65, "percent_on_the_guest": 0}}, "-1": {"is_settled": false, "nearest_atoms_Å": {"Se": [2.86, 2.98, 2.99, 3.37, 3.54], "Zn": [2.94, 3.16], "Mg": [3.25, 3.42]}, "largest_move_of_a_host_atom_Å": 1.97, "the_cell's_moment_μB": 0, "highest_filled_orbital": {"eV": 1.68, "percent_on_the_guest": 1}, "lowest_empty_orbital": {"eV": 3.52, "percent_on_the_guest": 0}}}}, "HSE06": {"moments_and_shares": "Hirshfeld's and Voronoi's, in our DFT code", "by_charge": {"+1": {"nearest_atoms_Å": {"Mg": [2.8, 2.8], "Zn": [2.81, 2.82], "Se": [2.93, 2.93, 2.93, 2.93, 2.94, 2.98]}, "largest_move_of_a_host_atom_Å": 0.32, "the_cell's_moment_μB": 0, "highest_filled_orbital": {"eV": -0.3, "percent_on_the_guest": 0}, "lowest_empty_orbital": {"eV": 3.76, "percent_on_the_guest": 1}}, "0": {"nearest_atoms_Å": {"Se": [2.89, 3.05, 3.06, 3.36], "Zn": [2.99, 3.3]}, "largest_move_of_a_host_atom_Å": 1.91, "the_cell's_moment_μB": 1, "moment_on_the_guest_μB": 0.01, "highest_filled_orbital": {"eV": 2.21, "percent_on_the_guest": 0}, "lowest_empty_orbital": {"eV": 3.25, "percent_on_the_guest": 1}}, "-1": {"is_settled": false, "nearest_atoms_Å": {"Se": [2.89, 2.99, 3.0, 3.36, 3.54], "Zn": [2.93, 3.17], "Mg": [3.26, 3.42]}, "largest_move_of_a_host_atom_Å": 1.95, "the_cell's_moment_μB": 0, "highest_filled_orbital": {"eV": 1.91, "percent_on_the_guest": 1}, "lowest_empty_orbital": {"eV": 4.1, "percent_on_the_guest": 0}}}}, "DD-RSH-CAM": {"moments_and_shares": "Hirshfeld's and Voronoi's, in our DFT code", "by_charge": {"+1": {"nearest_atoms_Å": {"Mg": [2.79, 2.8], "Zn": [2.8, 2.82], "Se": [2.92, 2.92, 2.92, 2.93, 2.93, 2.97]}, "largest_move_of_a_host_atom_Å": 0.31, "the_cell's_moment_μB": 0, "highest_filled_orbital": {"eV": -0.32, "percent_on_the_guest": 0}, "lowest_empty_orbital": {"eV": 4.57, "percent_on_the_guest": 1}}, "0": {"nearest_atoms_Å": {"Se": [2.87, 3.04, 3.05, 3.35], "Zn": [2.98, 3.3]}, "largest_move_of_a_host_atom_Å": 1.91, "the_cell's_moment_μB": 1, "moment_on_the_guest_μB": 0.01, "highest_filled_orbital": {"eV": 2.52, "percent_on_the_guest": 0}, "lowest_empty_orbital": {"eV": 4.09, "percent_on_the_guest": 1}}, "-1": {"is_settled": false, "nearest_atoms_Å": {"Se": [2.87, 2.98, 2.99, 3.36, 3.54], "Zn": [2.92, 3.16], "Mg": [3.25, 3.41]}, "largest_move_of_a_host_atom_Å": 1.93, "the_cell's_moment_μB": 0, "highest_filled_orbital": {"eV": 2.23, "percent_on_the_guest": 1}, "lowest_empty_orbital": {"eV": 4.9, "percent_on_the_guest": 0}}}}}, "structure": {"host": {"relaxed_in": "r²SCAN+rVV10", "relaxed_by": "our DFT code", "cell": {"a": 4.081, "c": 5.816}, "sites": [["Mg", "1a", 0, 0, 0], ["Zn", "1c", 0.5, 0.5, 0.5], ["Se", "2g", 0, 0.5, 0.2628]], "starting_structure": "an ordered model of a disordered alloy, made by putting other elements into a structure from the Materials Project or the Crystallography Open Database and relaxing it with the learned potential PET-OMat"}, "defect_in_r²SCAN+rVV10": {"supercell_vectors_Å": [[-4.081, -8.161, -5.816], [4.081, -8.161, 5.816], [-8.161, 4.081, 5.816]], "the_16_nearest_atoms_from_the_guest_by_charge_Å": {"+1": [["Zn", 2.24, 0.03, -1.68], ["Mg", 0.0, -2.31, 1.61], ["Mg", -0.02, 2.31, 1.61], ["Zn", -2.29, 0.01, -1.65], ["Se", 2.06, -2.07, -0.12], ["Se", -2.08, -2.05, -0.06], ["Se", 2.03, 2.1, -0.11], ["Se", -2.08, 2.06, -0.09], ["Se", -0.03, 0.02, -2.95], ["Se", -0.02, 0.0, 2.95], ["Zn", 2.04, 0.01, 4.31], ["Mg", 4.04, 2.07, 1.45], ["Zn", -2.01, -4.08, -1.44], ["Mg", 4.08, -2.04, 1.42], ["Zn", -2.07, 0.0, 4.32], ["Zn", -2.04, 4.08, -1.48]], "0": [["Se", 0.12, -2.04, 2.01], ["Zn", -0.05, 2.75, -1.2], ["Se", 2.26, 1.29, -1.6], ["Se", -2.17, 1.38, -1.67], ["Zn", 0.04, -3.29, -0.1], ["Se", 0.14, 3.06, 1.37], ["Mg", -2.07, -0.78, -3.01], ["Se", -1.95, -2.84, -1.46], ["Mg", -1.98, -1.02, 3.03], ["Mg", 2.14, -0.8, -3.03], ["Se", 2.05, -2.85, -1.48], ["Mg", 2.21, -1.04, 2.96], ["Se", -3.88, -0.82, 1.32], ["Zn", -4.03, 1.22, -0.09], ["Se", 4.1, -0.83, 1.26], ["Zn", 4.2, 1.24, -0.11]], "-1, not settled": [["Se", -0.19, -1.32, 2.52], ["Zn", -0.26, 2.9, -0.39], ["Se", 2.5, 1.25, -1.04], ["Se", -2.58, 1.26, -0.84], ["Zn", -0.14, -3.05, 0.83], ["Mg", 2.04, -0.79, -2.4], ["Se", 1.81, -2.75, -0.73], ["Mg", -2.44, -0.78, -2.27], ["Se", -2.1, -2.77, -0.66], ["Se", -0.24, -0.72, -3.61], ["Se", -0.13, 3.3, 2.16], ["Mg", 1.94, -0.84, 3.67], ["Mg", 1.63, 3.31, -2.21], ["Zn", 4.11, 1.28, 0.71], ["Mg", -2.29, -0.82, 3.71], ["Se", 3.93, -0.77, 2.06]]}}}, "notes": {"on all the methods": ["Charges from +1 to −1 were calculated, in a supercell of 48 atoms whose images lie 10.8 Å apart. There, at one mean-value k-point, away from Γ, VASP relaxed 97 defect structures with PBEsol, and then, with r²SCAN+rVV10, the best at each charge that the defect held. A relaxation stops, often at its first step in the second functional, once it is predicted to gain under 4 meV more in the first or 8 meV in the second (16 after its first step), and that gain is counted. One that runs out of steps may have up to 50 meV left. The size correction (after Kumagai and Oba) uses a static permittivity of 7.8 to 8.1 by axis. Of the structures in PBEsol, 72 began from random places, at charges of +1, 0 and −1, and three of these came to no usable end. An earlier best structure at each such charge was also relaxed further in PBEsol, towards a tolerance of 0.2 meV. Where PBEsol left other forms near the best there, the lowest few were relaxed in r²SCAN+rVV10 too. Last, three in PBEsol began from the best structure of a nearby charge. That stage, with its finds carried to nearby charges, lowered the first supercell's own state by 0.10 eV at +1. Since the first supercell's size can decide between close structures, six more of them, at charges of 0 and −1, were relaxed in r²SCAN+rVV10 in a larger one too. No clearly lower state came of that.", "At a charge of −1 the defect has more electrons than its kind usually holds. The extra electrons may be trapped on the host's atoms beside it, and no run shows whether they would be lower if trapped far away.", "Only its likeliest places and some random ones were calculated, so a lower one may have been missed.", "A guest that takes a host atom's site, and leaves that atom between the others, can count as this defect too, but the search often misses such forms. The values aren't compared with those of the two as separate defects, which may cost less.", "Only the nearest neighbours are listed, so longer bonds may be left out.", "Every value leaves out spin–orbit coupling, which in r²SCAN+rVV10 narrows the host's gap by 0.12 eV (5%).", "The host was relaxed with its symmetry kept. On a coarser k-mesh that both codes took, VASP's gap with the supercell's PAW files differs from our DFT code's in HSE06 by −0.015 eV (−0.5%), and in DD-RSH-CAM by −0.023 eV (−0.6%).", "DD-RSH-CAM's share of exact exchange comes from the electronic permittivity in r²SCAN, and wasn't made self-consistent. Fitted to the screening in the random-phase approximation on r²SCAN's bands, its inverse range is 1.19 Å⁻¹.", "The search can still miss a lower structure. In 91 settled defects of a random sample, twelve further random starting structures at each charge that they held lowered the least energy at some Fermi level by over 0.1 eV in 11, in r²SCAN's first supercell. The median of those falls was 0.4 eV (17% of the gap), and the largest 1.9 eV. Counting unstable charges too, 27 of 424 states fell by over 0.1 eV. This record's search had one more round than was tested there, and how often that still misses a structure wasn't measured.", "At a charge of +1, the search's last stage replaced its earlier state, for a gain of under 0.5 eV. That earlier state could still be the lower in a larger supercell or a hybrid.", "To scale any error here, 0.1 eV is 3.4% of this crystal's gap in HSE06. The tests and other runs of ours that the methods' notes cite mostly used earlier builds of the programs."], "on r²SCAN+rVV10": ["Aligned by the mean electrostatic potential, HSE06's valence-band top lies 0.35 eV below r²SCAN+rVV10's, and its conduction-band bottom 0.18 eV above r²SCAN+rVV10's, whose gap is 2.42 eV with the supercell's settings. Unless it is said below, a deep level stays put while those edges move, so its depth changes by that edge's shift.", "With r²SCAN+rVV10, VASP also relaxed the states that are stable or nearly so in a larger supercell, of 96 atoms whose images lie 14.2 Å apart, and corrected them likewise. That changed their energies by −0.02 eV at +1, 0.00 eV at 0, +0.03 eV at 0 with the electron trapped and +0.05 eV at −1. The results include those changes, while the structures and the relaxation that follows a capture are the first cell's. Any other charge takes the change of the nearest one that was repeated without a trapped carrier. Counting from the valence-band top, the first cell alone gave (+1/0) at 2.55 eV; (0/−1) at 2.69 eV. Not all of that is settled.", "At a charge of +1, it has 2 Zn at 2.81 Å, 2 Mg at 2.81 Å and 6 Se at 2.93 Å. At a charge of 0, with one unpaired electron and 46% of the atoms' spin on one Zn, it has 4 Se at 2.87 to 3.36 Å and 2 Zn at 3.00 to 3.29 Å, and one Zn atom has moved 1.9 Å away from it. At a charge of −1, it has 4 Se at 2.86 to 3.37 Å, 2 Zn at 2.94 to 3.16 Å and 2 Mg at 3.25 to 3.42 Å, and one Zn atom has moved 2.0 Å away from it.", "These energies put the crystal 29 meV per atom above its competing phases of other formulas, which is within the functional's error, so it is taken as level with them, which narrows the chemical potentials' range or fixes them. From its element at 0 K, whatever else that would form, it costs 1.44 eV less.", "At a charge of 0 the defect can capture a hole from the valence-band top, which frees 2.57 eV. The atoms then rearrange, by 24.2 amu^½ Å in mass-weighted distance, and give 0.65 eV to phonons, so the emission peaks at 1.92 eV. Of that relaxation, 0.08 eV is the correction for the cell's size, mostly for the ions' polarisation beyond it. The motion and its forces are only those within the cell. An atom moves by 1.5 Å or more, even to the nearest copy of the final structure. Any error in HSE06's gap passes into these energies. One pair of parabolas doesn't describe so long a move, so the phonons' energy, the Huang–Rhys factor and the barrier can't be trusted. In our tests of an earlier version of this method in GaN, emission peaks were 0.15 to 0.9 eV too low, or 4 to 26% of its gap.", "A charge more negative than 0 would be unusual for this defect, and isn't counted. Whether a charge more negative than 0 is stable isn't known, since that turns on an energy that this method can't give.", "These numbers aren't settled, and are only for information. With the Fermi level at the valence-band top, the formation energy came out at 6.01 eV at a charge of −1. Counted from the valence-band top, the runs put the level (0/−1) at 2.73 eV.", "HSE06 often makes so wide a gap too narrow, by a few tenths of an eV or, in the widest, by over 2 eV, so levels may lie further from one edge or both than is given, and one just inside the true gap may be missed. The edges' error also passes into the formation energies of charged states, and of those with a shallow or localised carrier.", "The chemical potentials rest on energies at 0 K in r²SCAN+rVV10, by our DFT code, of the elements, the host and any competing phases, each relaxed within its symmetry and searched for lower magnetic states in small cells. Those phases were picked from lists of known and predicted crystals by earlier calculations and learned potentials' estimates, so one may have been missed. Unmeasured cells that seem to be only the host with a little of the guest weren't counted.", "The potentials depend on a compound of which our lists have no measured structure. If it isn't really so stable, the defect would usually cost less.", "At a charge of −1 it has pushed one Zn so far that it may have taken that atom's site, and left that atom as the interstitial. The two may then cost less apart."], "on HSE06": ["Our DFT code then relaxed the perfect cell and four of the defect's structures in HSE06, on the same lattice but without dispersion forces. The perfect cell's atoms moved by up to 0.01 Å, which gained 0.00 eV, and the defect's structures were given the same moves beforehand. The valence-band top and the gap of 2.94 eV are HSE06's by our DFT code for the crystal's own cell, whose atoms were relaxed likewise, but on a k-mesh and with its symmetry kept. That hardly changed the gap.", "The study in r²SCAN has these doubts. A charge more negative than 0 would be unusual for this defect, and isn't counted. Whether a charge more negative than 0 is stable isn't known, since that turns on an energy that this method can't give. The hybrid started only from its structures, so a level beside a charge of −1 isn't settled here either.", "At each structure's end our DFT code searched for a lower electronic state, with the net spin free. The atoms were held in that search, so it can miss a state that is lower only once they have moved. For the states that count it found none more than 0.03 eV lower.", "With r²SCAN+rVV10, VASP also relaxed the states that are stable or nearly so in a larger supercell, of 96 atoms whose images lie 14.2 Å apart, and corrected them likewise. That changed their energies by −0.02 eV at +1, 0.00 eV at 0 and +0.05 eV at −1. HSE06 wasn't run in that cell, and its energies at those charges are given the same changes. Any other charge takes the change of the nearest one that was repeated without a trapped carrier. Where its own electron is spread and not trapped, that state takes the change of the one without it.", "As the Fermi level rises through the gap, the defect's charge seems to go from +1 to 0, then −1. (+1/0) lies 2.67 eV above the valence-band top and 0.27 eV below the conduction-band bottom. (0/−1) isn't settled, and came out 2.86 eV above the valence-band top and 0.08 eV below the conduction-band bottom.", "Counting from the valence-band top, the study from r²SCAN+rVV10's energies, in the same gap, has (+1/0) at 2.57 eV; (0/−1) at 2.73 eV. Not all of that study's levels are settled.", "At a charge of +1, it has 2 Mg at 2.80 Å, 2 Zn at 2.81 Å and 6 Se at 2.93 to 2.98 Å. At a charge of 0, with one unpaired electron and 35% of the atoms' spin on one Zn, it has 4 Se at 2.89 to 3.36 Å and 2 Zn at 2.99 to 3.30 Å, and one Zn atom has moved 1.9 Å away from it. At a charge of −1, it has 4 Se at 2.89 to 3.36 Å, 2 Zn at 2.93 to 3.17 Å and 2 Mg at 3.26 to 3.42 Å, and one Zn atom has moved 2.0 Å away from it.", "The defect's own relaxation in HSE06 gained 0.00 eV at +1, 0.01 eV at 0 and 0.01 eV at −1.", "At a charge of 0 the defect can capture a hole from the valence-band top, which frees 2.67 eV. The atoms then rearrange, by 24.1 amu^½ Å in mass-weighted distance, and give 0.62 eV to phonons, so the emission peaks at 2.05 eV. Of that relaxation, 0.08 eV is the correction for the cell's size, mostly for the ions' polarisation beyond it. The motion and its forces are only those within the cell. An atom moves by 1.5 Å or more, even to the nearest copy of the final structure. Any error in HSE06's gap passes into these energies. One pair of parabolas doesn't describe so long a move, so the phonons' energy, the Huang–Rhys factor and the barrier can't be trusted. This hybrid's light, as it's calculated here, wasn't checked against measurement.", "HSE06 often makes so wide a gap too narrow, by a few tenths of an eV or, in the widest, by over 2 eV, so levels may lie further from one edge or both than is given, and one just inside the true gap may be missed.", "At a charge of −1 it has pushed one Zn so far that it may have taken that atom's site, and left that atom as the interstitial. The two may then cost less apart."], "on DD-RSH-CAM": ["Our DFT code then relaxed the perfect cell and four of the defect's structures in DD-RSH-CAM, on the same lattice but without dispersion forces. The perfect cell's atoms moved by up to 0.02 Å, which gained 0.04 eV, and the defect's structures were given the same moves beforehand. The valence-band top and the gap of 3.75 eV are DD-RSH-CAM's by our DFT code for the crystal's own cell, whose atoms were relaxed likewise, but on a k-mesh and with its symmetry kept. That widened the gap by 0.01 eV. DD-RSH-CAM's share of exact exchange falls from 100% at short range to 19% at long range, which is the inverse of the crystal's electronic permittivity, and is half way between at 0.4 Å.", "The study in r²SCAN has these doubts. A charge more negative than 0 would be unusual for this defect, and isn't counted. Whether a charge more negative than 0 is stable isn't known, since that turns on an energy that this method can't give. The hybrid started only from its structures, so a level beside a charge of −1 isn't settled here either.", "At each structure's end our DFT code searched for a lower electronic state, with the net spin free. The atoms were held in that search, so it can miss a state that is lower only once they have moved. For the states that count it found none more than 0.03 eV lower.", "With r²SCAN+rVV10, VASP also relaxed the states that are stable or nearly so in a larger supercell, of 96 atoms whose images lie 14.2 Å apart, and corrected them likewise. That changed their energies by −0.02 eV at +1, 0.00 eV at 0 and +0.05 eV at −1. DD-RSH-CAM wasn't run in that cell, and its energies at those charges are given the same changes. Any other charge takes the change of the nearest one that was repeated without a trapped carrier. Where its own electron is spread and not trapped, that state takes the change of the one without it.", "As the Fermi level rises through the gap, the defect's charge seems to go from +1 to 0, then −1. (+1/0) lies 3.29 eV above the valence-band top and 0.46 eV below the conduction-band bottom. (0/−1) isn't settled, and came out 3.45 eV above the valence-band top and 0.30 eV below the conduction-band bottom.", "Counting from the valence-band top, the study from r²SCAN+rVV10's energies, in HSE06's gap of 2.9 eV, has (+1/0) at 2.57 eV; (0/−1) at 2.73 eV. That puts (+1/0) 0.37 eV and (0/−1) 0.21 eV below HSE06's conduction-band bottom. Not all of that study's levels are settled.", "At a charge of +1, it has 2 Mg at 2.80 Å, 2 Zn at 2.81 Å and 6 Se at 2.92 to 2.97 Å. At a charge of 0, with one unpaired electron and 36% of the atoms' spin on one Zn, it has 4 Se at 2.87 to 3.35 Å and 2 Zn at 2.98 to 3.30 Å, and one Zn atom has moved 1.9 Å away from it. At a charge of −1, it has 4 Se at 2.87 to 3.36 Å, 2 Zn at 2.92 to 3.16 Å and 2 Mg at 3.25 to 3.41 Å, and one Zn atom has moved 1.9 Å away from it.", "The defect's own relaxation in DD-RSH-CAM gained 0.01 eV at +1, 0.02 eV at 0 and 0.02 eV at −1.", "At a charge of 0 the defect can capture a hole from the valence-band top, which frees 3.29 eV. The atoms then rearrange, by 24.0 amu^½ Å in mass-weighted distance, and give 0.68 eV to phonons, so the emission peaks at 2.60 eV. Of that relaxation, 0.08 eV is the correction for the cell's size, mostly for the ions' polarisation beyond it. The motion and its forces are only those within the cell. An atom moves by 1.5 Å or more, even to the nearest copy of the final structure. Any error in DD-RSH-CAM's gap passes into these energies. One pair of parabolas doesn't describe so long a move, so the phonons' energy, the Huang–Rhys factor and the barrier can't be trusted. This hybrid's light, as it's calculated here, wasn't checked against measurement."]}, "run_times": ["HSE06 single point, with a search for lower states, in our DFT code, 2 runs (48 to 49 atoms): 129 to 248 s each on 8 vCPUs (AMD EPYC, Intel Xeon).", "HSE06 relaxation, with a search for lower states, in our DFT code, 6 runs (48 to 49 atoms): 86 to 526 s each on 8 vCPUs (AMD EPYC, Intel Xeon).", "HSE06 band edges of the host in our DFT code (4 atoms): 5 s on 16 vCPUs (AMD EPYC).", "HSE06 relaxation of the host's own cell in our DFT code (4 atoms): 27 s on 8 vCPUs (Intel Xeon).", "HSE06 band edges of the host in our DFT code (4 atoms): 19 s on 8 vCPUs (Intel Xeon).", "DD-RSH-CAM single point, with a search for lower states, in our DFT code, 2 runs (48 to 49 atoms): 97 to 221 s each on 8 vCPUs (AMD EPYC, Intel Xeon).", "DD-RSH-CAM relaxation, with a search for lower states, in our DFT code, 6 runs (48 to 49 atoms): 173 to 654 s each on 8 vCPUs (AMD EPYC, Intel Xeon).", "DD-RSH-CAM band edges of the host in our DFT code (4 atoms): 6 s on 16 vCPUs (AMD EPYC).", "DD-RSH-CAM relaxation of the host's own cell in our DFT code (4 atoms): 16 s on 8 vCPUs (Intel Xeon).", "DD-RSH-CAM band edges of the host in our DFT code (4 atoms): 14 s on 8 vCPUs (Intel Xeon).", "HSE06 single point of a reference in our DFT code (1 atoms): 9 s on 8 vCPUs (AMD EPYC).", "r²SCAN+rVV10 single point, with a search for lower states, in our DFT code, 4 runs (48 to 49 atoms): 36 to 51 s each on 8 vCPUs (AMD EPYC).", "r²SCAN+rVV10 single point of a reference in our DFT code (1 atoms): 5 s on 8 vCPUs (AMD EPYC).", "G₀W₀ of the host in our DFT code (4 atoms): 22 s on 16 vCPUs (Intel Xeon).", "G₀W₀ of a doped supercell in our DFT code, 2 runs (49 atoms): 289 to 328 s each on 16 vCPUs (AMD EPYC)."]}